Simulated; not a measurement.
{"formula": "Ba2ZrS4", "space_group": "I4/mmm", "property": "large polarons", "method": {"name": "r²SCAN+rVV10, by Fröhlich's model and Feynman's solution of it, from the band masses, the Born charges and the vibrations at Γ, with the response to a field in r²SCAN", "program": "dft", "known_error": "In our tests on six simple semiconductors and halides, the electrons' coupling lay within 20% of the value that follows from measurements in five (listed by Devreese, arXiv:cond-mat/0004497) and was half of it in CuCl (whose measured phonon we took from memory), and holes, edges of d or f bands and compounds of Pb, Bi or Po weren't tested."}, "notes": ["Masses are in electron masses, at the polar phonons' energy from each band edge, and α is the Fröhlich coupling. The model leaves out short-range forces, which can trap a carrier whatever its α.", "Here k is in the reciprocal vectors of the cell that is given."], "caution": "Some of these results are doubtful; see the notes after them.", "values": {"electron_frohlich_coupling": 1.61, "electron_polaron_binding_meV": 56, "electron_polaron_mass_m_e": 0.48, "hole_frohlich_coupling": 2.78, "hole_polaron_binding_meV": 97, "hole_polaron_mass_m_e": 2.0, "mean_longitudinal_polar_phonon_meV": 34}, "structure": {"cell": {"a": 4.96, "c": 15.76}, "sites": [["Ba", "4e", 0, 0, 0.3582], ["Zr", "2a", 0, 0, 0], ["S", "4c", 0, 0.5, 0], ["S", "4e", 0, 0, 0.1636]], "relaxed_in": "r²SCAN+rVV10", "starting_structure": "a calculated one from the Materials Project"}, "ground_state": {"method": "r²SCAN+rVV10", "program": "dft", "energy_above_hull_meV_per_atom": 0, "magnetic_order": "none"}, "notes_on_the_results": {"notes": ["ε∞ is 6.43 and ε₀ is 36.6, and 1/ε∞ − 1/ε₀, as a mean over directions, is 0.126. The longitudinal polar modes that screen most lie between 20 and 54 meV.", "Electrons, at Γ: the conductivity mass is 0.30, and α uses ⟨√m⟩² = 0.40. Summed over the polar modes, α is 1.61, and with a mean phonon of 34 meV the length √(ħ/2mω) is 16.7 Å. The polaron is bound by 56.0 meV, and its mass is 0.48. With the band's anisotropy, the coupling is taken to add to the polaron's mass as α = 2.39 would in a round band. By direction and band, the masses run from about 0.19 to 5.9 or more, so one mass stands for them only roughly.", "Holes, at the zone-boundary point k = (0.5, 0.5, 0): the conductivity mass is 0.94, and α uses ⟨√m⟩² = 1.1. Summed over the polar modes, α is 2.78, and with a mean phonon of 34 meV the length √(ħ/2mω) is 10.0 Å. The polaron is bound by 97.3 meV, and its mass is 2.0. With the band's anisotropy, the coupling is taken to add to the polaron's mass as α = 3.43 would in a round band. By direction and band, the masses run from about 0.50 to 4.5 or more, so one mass stands for them only roughly. Another valley, 0.14 eV further from the gap, is left out.", "With so narrow a calculated gap, ε∞ and a light band's mass can be far off, and the polarons' values with them.", "The remaining notes are on the crystal's structure and ground state.", "At its size, the gap in r²SCAN+rVV10 is typically 20 to 40% too narrow, by our tests, and can be under half the real one."]}, "run_times": {"this_property": ["r²SCAN+rVV10 finite-difference Γ-point phonons with their ground state, 2 runs (7 atoms): 1.8 min (147 k-points) and 4.3 min (512 k-points) on 16 vCPUs.", "r²SCAN DFPT permittivity and Born charges with their ground state (7 atoms, 147 k-points, 1,728-point k-mesh for the field's response in a reduced basis): 2.6 min on 16 vCPUs (AMD EPYC).", "r²SCAN+rVV10 single point with band energies, 5 runs (7 atoms, 147 k-points): from 6 s (bands at 7 k-points) to 8 s (bands at 42 k-points) on 4 vCPUs (AMD EPYC), summing to 34 s.", "Together these used 2.3 vCPU-hours."]}}